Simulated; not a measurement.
{"formula": "Sc3ZrRu", "space_group": "C2/m", "property": "Bader charges", "method": {"name": "r²SCAN, with Bader's analysis of the density", "program": "our DFT code", "known_error": "In our tests on over 100 crystals, our DFT code's and VASP's mean charges of an element differed by 0.01 e in the median, and by about 0.3 e at most, in perchlorates, where our DFT code's match a calculation with all the electrons."}, "notes": ["Sites are numbered by element in the order of the structure's list, and are given only where an element's atoms differ by 0.05 e or more.", "A Bader charge is not an oxidation state: in a salt it's usually smaller, and in an alloy it also counts how the atoms share the space.", "Our own script averages the atoms' charges, and gives any maximum of the density on a bond between two like atoms of a non-metal or metalloid to those atoms.", "Electrons between the atoms, as in an electride, count as an atom's unless the density has a maximum there."], "values": {"mean_charges_e": {"Sc": 1.12, "Zr": -0.8, "Ru": -2.57}, "charges_of_unlike_sites_e": {"Sc1": 1.3, "Sc2": 1.16, "Sc3": 0.9}, "mean_basin_volumes_Å3": {"Sc": 15.0, "Zr": 31.2, "Ru": 31.3}}, "structure": {"cell": {"a": 11.68, "b": 3.298, "c": 11.199, "beta": 93.63}, "sites": [["Sc", "4i", 0.1235, 0, 0.464], ["Sc", "4i", 0.2263, 0, 0.7456], ["Sc", "4i", 0.3684, 0, 0.0244], ["Zr", "4i", 0.0301, 0, 0.1954], ["Ru", "4i", 0.4483, 0, 0.3601]], "relaxed_in": "r²SCAN", "starting_structure": "a calculated one from the Alexandria database"}, "ground_state": {"method": "r²SCAN", "program": "our DFT code", "energy_above_hull_meV_per_atom": 35, "magnetic_order": "none"}, "run_times": {"this_property": ["Our DFT code, r²SCAN single point with Bader charges (10 atoms, 450 k-points): 18 s on 16 vCPUs (AMD EPYC)."]}}